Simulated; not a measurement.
{"formula": "La3CuGeSe7", "space_group": "P6_3", "property": "relaxed structure and ground state", "method": {"name": "AM05", "program": "VASP 6.6.1", "in_general": "The crystal is relaxed with density functional theory in VASP, a plane-wave PAW code, using AM05, a GGA functional, with spin. DFT starts from a learned potential's guess (PET-MAD or PET-OMat) where that lies near the starting structure, and from the starting structure too where the guess goes far. A few collinear magnetic orders are tried wherever a moment survives, and the relaxation keeps the starting symmetry unless such an order lowers it. All this is at 0 K, for perfectly ordered crystals, without zero-point energy, spin–orbit coupling, a Hubbard U or long-range dispersion forces. VASP gives the energies, forces and stresses, and our own optimiser moves the atoms and the cell, with the stress corrected for the finite cutoff."}, "structure": {"cell": {"a": 10.665, "c": 6.1}, "sites": [["La", "6c", 0.1286, 0.3551, 0], ["Cu", "2a", 0, 0, 0.0231], ["Ge", "2b", "1/3", "2/3", 0.4154], ["Se", "2b", "1/3", "2/3", 0.798], ["Se", "6c", 0.0913, 0.2523, 0.5133], ["Se", "6c", 0.0997, 0.581, 0.2607]], "relaxed_in": "AM05", "starting_structure": "a measured one from the Crystallography Open Database", "before_relaxation": {"space_group": "P6_3", "cell": {"a": 10.725, "c": 6.133}, "sites": [["La", "6c", 0.1296, 0.3563, 0], ["Cu", "2a", 0, 0, 0.0308], ["Ge", "2b", "1/3", "2/3", 0.4151], ["Se", "2b", "1/3", "2/3", 0.794], ["Se", "6c", 0.0925, 0.2543, 0.5158], ["Se", "6c", 0.1014, 0.5807, 0.2646]]}}, "values": {"volume_Å3_per_atom": 25.03, "density_g_per_cm3": 6.11, "formation_energy_eV_per_atom": -1.405, "band_gap_eV": 1.2, "least_direct_gap_eV": 1.26, "magnetic_order": "none"}, "measured": ["Measured at an unlisted temperature: a = 10.725 Å and c = 6.133 Å (Journal of Alloys and Compounds 335, 5, 2002; COD 1531982). The relaxed volume is 1.6% smaller. In the measured cell, the relaxed fractional coordinates put every atom within 0.04 Å of its measured place."], "notes_on_the_results": {"notes": ["Relaxed La₃CuGeSe₇: space group P6_3, 24 atoms in the primitive cell, 25.03 Å³ per atom, 6.11 g/cm³", "Neighbours: La has 8 Se at 2.96 to 3.28 Å and 1 Cu at 3.32 Å. Cu has 3 Se at 2.36 Å, 2 Cu at 3.05 Å and 3 La at 3.32 Å [CuSe₃ trigonal plane]. Ge has 4 Se (1 at 2.33 and 3 at 2.38 Å) [GeSe₄ tetrahedron, angles 105 to 113°]. Se1 has 1 Ge at 2.33 Å and 3 La at 3.17 Å. Se2 has 1 Cu at 2.36 Å and 4 La (2 at 2.96, 1 at 3.12 and 1 at 3.28 Å). Se3 has 1 Ge at 2.38 Å and 3 La (1 at 3.03, 1 at 3.12 and 1 at 3.19 Å). The shortest La–Ge distance is 3.87 Å.", "Formation energy: −1.405 eV per atom, from double hcp La (space group P6_3/mmc), fcc Cu (space group Fm-3m), Ge (space group Fd-3m) and trigonal Se (space group P3_121).", "Magnetism: no moments survive from a start with parallel spins.", "Band gap (AM05): 1.20 eV, indirect, from a point near k = (0, 0, 0.1) to a point near k = (0, 0, 0.35). At their nearest, the two edges' k-points lie 0.26 Å⁻¹ apart. The least direct gap is 1.26 eV, at a point near k = (0, 0, 0.31). Here k is in the reciprocal axes of the conventional cell."]}, "run_times": {"this_calculation": ["The learned potential PET-MAD, first guess at the structure, which DFT may not use (24 atoms): 16 s on 4 vCPUs (Intel Xeon).", "VASP, AM05 single point, 2 runs (24 atoms): 2.2 min (12 k-points, spin-polarised, light settings) and 3.9 min (45 k-points) on 32 vCPUs (AMD EPYC).", "The learned potential PET-OMat, finite-difference Hessian to precondition DFT's relaxation (24 atoms): 12 s on 4 vCPUs (AMD EPYC).", "VASP, AM05 relaxation (24 atoms, 12 k-points, 6 steps): 7.2 min on 32 vCPUs (Intel Xeon).", "VASP, AM05 single point with band energies (24 atoms, 36 k-points, bands at 56 k-points): 15 min on 32 vCPUs (AMD EPYC).", "Together these used 15 vCPU-hours."]}}